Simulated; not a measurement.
{"formula": "NbMo", "space_group": "P4/nmm", "property": "Bader charges", "method": {"name": "r²SCAN, with Bader's analysis of the density", "program": "our DFT code", "known_error": "In our tests on over 100 crystals, our DFT code's and VASP's mean charges of an element differed by 0.01 e in the median, and by about 0.3 e at most, in perchlorates, where our DFT code's match a calculation with all the electrons."}, "notes": ["Sites are numbered by element in the order of the structure's list, and are given only where an element's atoms differ by 0.05 e or more.", "A Bader charge is not an oxidation state: in a salt it's usually smaller, and in an alloy it also counts how the atoms share the space.", "Our own script averages the atoms' charges, and gives any maximum of the density on a bond between two like atoms of a non-metal or metalloid to those atoms.", "Electrons between the atoms, as in an electride, count as an atom's unless the density has a maximum there."], "values": {"mean_charges_e": {"Nb": 0.37, "Mo": -0.37}, "charges_of_unlike_sites_e": {"Nb1": 0.34, "Nb2": 0.39, "Mo1": -0.3, "Mo2": -0.43}, "mean_basin_volumes_Å3": {"Nb": 15.8, "Mo": 17.6}}, "structure": {"origin_choice": 2, "cell": {"a": 4.543, "c": 6.457}, "sites": [["Nb", "2a", 0.75, 0.25, 0], ["Nb", "2c", 0.25, 0.25, 0.2575], ["Mo", "2b", 0.75, 0.25, 0.5], ["Mo", "2c", 0.25, 0.25, 0.7453]], "relaxed_in": "r²SCAN", "starting_structure": "a calculated one from the Alexandria database"}, "ground_state": {"method": "r²SCAN", "program": "our DFT code", "energy_above_hull_meV_per_atom": 43, "magnetic_order": "none"}, "notes_on_the_results": {"notes": ["The remaining notes are on the crystal's structure and ground state.", "The crystal lies 43 meV per atom above another structure of this formula, one from OQMD in space group Pm-3m."]}, "run_times": {"this_property": ["Our DFT code, r²SCAN single point with Bader charges (8 atoms, 640 k-points): 37 s on 4 vCPUs (Intel Xeon)."]}}